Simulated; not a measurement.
{"formula": "CsSnI3", "space_group": "Pnma", "property": "an insulator's optical gap, which is its quasiparticle gap less the exciton's binding", "method": {"name": "G₀W₀ with the Bethe–Salpeter equation, starting from the crystal as relaxed in r²SCAN+rVV10", "program": "dft", "as_run": ["Optical gap by G₀W₀ and the Bethe–Salpeter equation, in the DFT code, from r²SCAN's states on its structure from r²SCAN+rVV10. Spin–orbit coupling, phonons and the ions' screening are left out."], "by_quantity": ["optical gap: G₀W₀ and the Bethe–Salpeter equation, for the lowest exciton, which may be dark or indirect"], "in_general": "The lowest singlet exciton's binding energy is taken off G₀W₀'s gap from r²SCAN, which copper can make 1 eV too low. Spin–orbit coupling, phonons and the ions' screening are left out. The result missed 45 measured optical gaps above 3 eV by 0.4 eV on average, against HSE06's 0.8. It was 0.3 eV too high in d⁰ and f⁰ oxides under 5 eV, probably partly because our basis is incomplete, and averaged 0.3 too low above 5 eV. The DFT code calculates the quasiparticle levels and solves the equation. Our own scripts extrapolate both in k-points and basis, subtract the binding from the gap, and use the Wannier–Mott formula for an exciton that is too wide.", "caveats": ["No parameter was fitted to measurement, but r²SCAN is G₀W₀'s usual start here because it came nearest to measured gaps in tests, which may have included this crystal.", "Two forms have this group. This is the yellow one, and the black perovskite is calculated apart."]}, "notes": ["Optical gap by G₀W₀ and the Bethe–Salpeter equation, in the DFT code, from r²SCAN's states on its structure from r²SCAN+rVV10. Spin–orbit coupling, phonons and the ions' screening are left out."], "caution": "Some of these results are doubtful; see the notes after them.", "structure": {"cell": {"a": 10.393, "b": 4.711, "c": 17.707}, "sites": [["Cs", "4c", 0.0856, 0.25, 0.1694], ["Sn", "4c", 0.3442, 0.25, 0.9383], ["I", "4c", 0.204, 0.25, 0.791], ["I", "4c", 0.3349, 0.25, 0.4993], ["I", "4c", 0.4678, 0.25, 0.1183]], "relaxed_in": "r²SCAN+rVV10", "starting_structure": "a measured one from the Crystallography Open Database"}, "values": {"optical_gap_by_G₀W₀_and_the_Bethe–Salpeter_equation_in_eV": 3.02, "energy_of_the_lowest_direct_exciton_by_G₀W₀_and_the_Bethe–Salpeter_equation_in_eV": 3.11, "excess_of_the_least_direct_gap_over_the_band_gap_by_G₀W₀_before_the_exciton_in_eV": 0.08, "binding_energy_of_the_exciton_that_the_optical_gap_counts_in_eV": 0.35, "band_gap_by_G₀W₀_before_the_exciton_in_eV": 3.37, "is_found_to_have_a_dark_or_weak_lowest_exciton_with_no_bright_line_within_0.4_eV_(counted_as_no_if_its_brightness_isn't_calculated)": false}, "notes_on_the_results": {"notes": ["Band gap by G₀W₀: 3.37 eV, indirect, from a point near k = (0, 0.17, 0) to the zone-boundary point k = (0.5, 0, 0). The least direct gap is 3.46 eV, at a point near k = (0.34, 0, 0). Here k is in the reciprocal axes of the conventional cell.", "On r²SCAN's bands, all moved by one shift, the equation binds the lowest singlet exciton by 0.35 eV below the least direct gap, with an electronic permittivity of 4.31 in the random-phase approximation, after numerical corrections to the 0.40 and 0.34 eV that meshes of 10 and 36 k-points give. G₀W₀'s own levels, by a run on a coarse mesh, hardly change that.", "Whether the lowest singlet is bright is not settled, since a finer mesh or more bands may change the order of the lowest levels.", "Optical gap: 3.02 eV, with a numerical error of about 0.09 eV. The binding energy is taken off the band gap, which lies a little under the least direct one. Even the finer mesh leaves the exciton little room along one direction, so the binding may be too strong by more than the numerical error allows for.", "Spin–orbit coupling narrows r²SCAN's gap by 0.15 eV, which isn't included."], "on_the_method": {"caveats": ["The binding energy is taken off the band gap, which lies a little under the least direct one. Even the finer mesh leaves the exciton little room along one direction, so the binding may be too strong by more than the numerical error allows for."], "uncertainty_of_the_calculation": {"optical gap": "0.09 eV"}}}, "run_times": {"this_calculation": ["G₀W₀@r²SCAN quasiparticle energies with their ground state, 3 runs (20 atoms): from 42 s (2 k-points, 2,117 bands, 100 eV screening cutoff) to 86 s (2 k-points, 2,282 bands, 105 eV screening cutoff) on 16 vCPUs, summing to 3.2 min.", "G₀W₀@r²SCAN quasiparticle energies with their ground state, 4 runs (20 atoms): from 81 s (8 k-points, 2,117 bands, 100 eV screening cutoff) to 9.0 min (2 k-points, 8,417 bands, 260 eV screening cutoff) on 60 vCPUs (AMD EPYC), summing to 20 min.", "r²SCAN+rVV10 single point with band energies (20 atoms, 12 k-points, bands at 2 k-points): 24 s on 4 vCPUs (Intel Xeon).", "r²SCAN+rVV10 single point with band energies (20 atoms, 12 k-points, bands at 8 k-points): 17 s on 16 vCPUs (Intel Xeon).", "r²SCAN single point, 2 runs (20 atoms): 14 s (12 k-points) and 76 s (48 k-points) on 4 vCPUs.", "r²SCAN single point with band energies, 5 runs (20 atoms): from 9 s (48 k-points, bands at 1 k-point) to 75 s (48 k-points, bands at 53 k-points) on 16 vCPUs, summing to 3.0 min.", "r²SCAN single point with band energies, 2 runs (20 atoms, 12 k-points): 26 s (bands at 5 k-points) and 30 s (bands at 7 k-points) on 4 vCPUs (Intel Xeon).", "r²SCAN DFPT permittivity and Born charges with their ground state (20 atoms, 36 k-points, 288-point k-mesh for the field's response in a reduced basis): 8.8 min on 16 vCPUs (AMD EPYC).", "BSE@r²SCAN singlet and triplet excitons with their ground state and RPA screening, 4 runs (20 atoms, 21 valence and 12 conduction bands, 696 empty bands in the screening, 50 eV screening cutoff): from 2.3 min (8 k-points) to 66 min (36 k-points) on 16 vCPUs, summing to 81 min.", "BSE@r²SCAN singlet and triplet excitons with their ground state and RPA screening (20 atoms, 8 k-points, 52 valence and 47 conduction bands, 2,272 empty bands in the screening, 110 eV screening cutoff): 13 min on 32 vCPUs (AMD EPYC).", "BSE@G₀W₀@r²SCAN singlet exciton with its quasiparticle energies and ground state (20 atoms, 10 k-points, 21 valence and 12 conduction bands, 1,969 empty bands in the screening, 100 eV screening cutoff): 73 min on 16 vCPUs (Intel Xeon).", "r²SCAN+SOC single point with band energies (20 atoms, 12 k-points, with a search for the band edges over many further k-points): 33 s on 16 vCPUs (AMD EPYC).", "Together these used 73 vCPU-hours."]}}